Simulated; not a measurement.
{"material": "amorphous Si₄₉Al₃₂P₁₉ oxide", "nominal_atomic_percent": {"Al": 10.9, "O": 65.93, "P": 6.47, "Si": 16.7}, "how_its_cells_were_made": "The learned potential PET-MAD-S 1.6 cooled 6 melts of about 102 atoms (starting temperature 4000 to 4400 K) at 89 to 98 K/ps, with its pressure corrected to DFT's, to 45% of their starting temperature, and then to 300 K in a few ps. VASP, in r²SCAN+rVV10 without spin, then relaxed each glass's atoms and volume at 0 K. Springs kept the hot anions from pairing. So fast a quench leaves more disorder than a real glass has, and the composition may really crystallise or unmix.", "cell": "Number 1 of 6. One cell's values scatter about the glass's.", "atoms_in_the_cell": {"Al": 11, "O": 68, "P": 7, "Si": 17}, "structure": {"method": "A learned potential's quench, last relaxed in r²SCAN+rVV10 by our DFT code.", "cubic_cell_side_angstrom": 11.407, "positions_angstrom": {"Al": [[7.01, 5.1, 4.32], [2.75, 6.04, 7.85], [2.62, 5.75, 1.05], [6.76, 7.55, 6.37], [8.46, 10.46, 8.71], [1.63, 10.86, 5.84], [2.06, 5.0, 3.87], [5.41, 6.97, 1.78], [2.92, 10.16, 10.65], [0.55, 3.39, 1.59], [6.88, 3.05, 2.63]], "O": [[1.96, 3.37, 4.66], [1.97, 2.37, 7.21], [9.21, 10.14, 4.79], [7.14, 1.36, 2.64], [10.32, 7.02, 5.57], [11.09, 7.44, 10.13], [3.26, 2.75, 9.83], [5.4, 8.71, 6.64], [8.42, 0.32, 10.0], [4.1, 7.89, 4.7], [5.13, 11.11, 2.05], [10.02, 4.81, 7.08], [0.49, 2.24, 2.84], [10.57, 0.81, 4.51], [1.69, 0.9, 4.89], [11.09, 3.08, 5.29], [3.68, 9.54, 0.75], [2.3, 4.9, 6.67], [10.02, 8.96, 0.58], [3.11, 9.79, 6.0], [1.68, 4.73, 2.14], [5.46, 3.82, 10.1], [3.72, 5.23, 4.29], [4.21, 10.0, 9.48], [7.47, 8.35, 4.91], [9.7, 9.46, 9.32], [10.32, 3.98, 1.3], [5.63, 8.71, 2.11], [8.54, 7.36, 10.48], [0.31, 9.97, 4.95], [7.47, 2.18, 8.58], [3.47, 4.79, 11.27], [5.01, 1.15, 4.19], [1.55, 6.82, 0.17], [8.69, 2.64, 6.3], [0.91, 11.38, 7.33], [1.18, 6.42, 4.33], [1.67, 8.98, 10.28], [2.69, 0.41, 11.06], [6.84, 10.57, 4.03], [7.8, 4.78, 10.89], [8.39, 9.08, 2.69], [10.79, 2.27, 7.72], [10.58, 10.43, 2.72], [3.29, 7.49, 7.04], [8.19, 7.01, 7.21], [1.74, 6.74, 9.08], [3.76, 6.65, 1.9], [8.37, 0.07, 7.28], [10.76, 7.91, 3.05], [6.01, 3.7, 1.3], [5.93, 0.61, 9.77], [6.38, 1.6, 6.27], [6.89, 9.71, 8.91], [4.19, 3.0, 6.04], [1.41, 2.76, 0.26], [8.87, 6.24, 1.4], [0.99, 1.45, 9.47], [8.09, 4.29, 2.9], [7.32, 2.27, 11.05], [6.39, 6.68, 0.42], [3.84, 5.02, 8.8], [6.04, 10.0, 0.0], [6.17, 3.47, 4.28], [8.35, 5.37, 5.25], [5.97, 6.24, 3.32], [5.84, 6.14, 5.68], [10.36, 5.43, 3.45]], "P": [[5.09, 9.8, 1.22], [3.95, 8.52, 6.15], [10.62, 10.75, 4.25], [7.31, 1.32, 9.85], [1.22, 7.51, 10.27], [7.95, 9.51, 4.11], [3.94, 4.11, 10.01]], "Si": [[10.0, 8.98, 2.16], [7.9, 6.3, 0.09], [0.66, 2.06, 4.4], [11.04, 6.71, 4.15], [5.39, 2.33, 5.25], [2.62, 3.41, 6.19], [5.73, 10.34, 9.79], [4.74, 6.39, 4.47], [10.17, 3.25, 6.59], [9.23, 6.08, 6.37], [7.8, 1.55, 7.05], [0.8, 1.47, 7.89], [6.04, 0.37, 3.22], [2.06, 1.8, 10.6], [9.46, 4.94, 2.22], [9.79, 8.37, 10.46], [6.62, 3.75, 11.23]]}}, "density": {"method": "The volume that VASP's r²SCAN+rVV10 gave after the learned potential's quench.", "known_error": "It was 4% from the measured density (root mean square) in 45 oxide glasses and dense films.", "g_per_cm3": 2.33}, "thermal_conductivity": {"method": "Calculated by the harmonic theory of Allen and Feldman, in r²SCAN+rVV10 without spin, by our plane-wave PAW DFT code. That relaxed the cell's atoms again at its volume, to 0.003 eV/Å, and found its force constants by perturbation theory, at 500 eV and Γ. They were interpolated to 4×4×4 wavevectors, with the long-ranged forces of the Born charges. A mode's diffusivity sums its couplings to the others by the heat flux, and we gave that sum's delta function a Gaussian's standard deviation of 1.5 meV, which is four spacings of the lower half of the modes. The modes have Bose–Einstein statistics, and the structure is frozen at every temperature. Anharmonicity, the long free paths of sound waves, any electrons' heat and a film's interfaces are left out.", "known_error": "It usually reads low, and it failed its check on films. For about 55 bulk oxide glasses at room temperature, it gave a median 0.8 of the measured value, and 0.65 to 1.1 for eight in ten. About a quarter of those were measured as diffusivities, which we multiplied by our own heat capacities. For 19 oxide and nitride films the median was 0.8 too, but that range was 0.5 to 1.6, and it predicted the changes between one laboratory's films no better than assuming none. In–Zn and In–Ga–Zn oxides read 0.45 to 0.75, and no oxide of Hf or Zr could be checked. Other temperatures are nearly unchecked, and the cold values can be much lower still, as Si₃N₄'s was at 100 K.", "at_300_k_w_per_m_k": 0.808, "along_x_y_and_z_at_300_k_w_per_m_k": [0.889, 0.865, 0.671], "by_temperature_w_per_m_k": {"100 K": 0.394, "150 K": 0.551, "200 K": 0.663, "250 K": 0.746, "300 K": 0.808, "400 K": 0.896, "500 K": 0.952, "600 K": 0.989}}, "dielectric_response": {"method": "Perturbation theory in r²SCAN+rVV10 by our DFT code, on a shifted 2×2×2 mesh, with the ions' part from the harmonic modes at Γ. One soft mode can dominate that part in a cell.", "known_error": "These weren't themselves checked against measurements. In 356 oxide cells both constants were a median 2% above those of a method in VASP, whose static constant erred by about 25% against measured oxides. That one was 1.6 to 1.8 times too high for five of nine films with much La or Zr, and only 0.4 to 0.6 of the four highest measured constants, those of Nb₂O₅, SrTa₂O₆, LaLuO₃ and a bismuth borate.", "electronic_dielectric_constant": 2.21, "static_dielectric_constant": 4.39, "mean_born_charges_e": {"Al": 2.7, "O": -1.59, "P": 3.52, "Si": 3.17}}, "run_times": ["r²SCAN+rVV10 relaxation, perturbation theory with a field and Allen–Feldman sums in our DFT code (103 atoms): 480 s on 16 vCPUs (AMD EPYC)."]}